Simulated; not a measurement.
{"formula": "Rb2HgTe2", "space_group": "Ibam", "property": "orbital make-up of the electronic states", "method": {"name": "r²SCAN+rVV10, with Löwdin's projections of the states", "program": "our DFT code", "known_error": "In our tests on 61 crystals, our DFT code and VASP agreed within 0.05 eV on a centre and 1 point on a share nine times in ten, but another choice of orbitals often changes a share by 10 to 60% of itself, and typically moves a centre by 0.1 eV, or by 0.3 for an early metal's d and 0.7 for a metal's p."}, "notes": ["Our DFT code projects the states on free atoms' orbitals, made orthogonal by Löwdin's method, and our own script averages over energy, so counts and shares are approximate.", "A shell's centre is the mean energy of the middle 80% of its filled states, over all its element's atoms, and its marks are the means around their 10% and 90% points. Its count includes its share of the bonds, so a formally empty shell has one too.", "Energies are from the valence-band top, and states are counted down to −17 eV. A shell may have gaps between its marks, so its centre is a mean and needn't be a level. Weight in a distant band can pull a mark far out, and the centre too.", "The shares of the highest filled and the lowest empty state are means over any states that are degenerate with them. Those within 0.3 eV can differ, since a flatter band nearby can outweigh that state.", "These states are calculated without spin–orbit coupling, which would split Hg 5d, Rb 4p and Te 5p.", "The remaining notes are on the crystal's structure and ground state.", "The gap in r²SCAN+rVV10 is typically 20 to 30% too narrow, by our tests.", "With spin–orbit coupling a gap in r²SCAN+rVV10 is usually too narrow, so it needn't be nearer the real one than the gap without."], "caution": "Some of these results are doubtful; see the notes after them.", "structure": {"cell": {"a": 7.546, "b": 14.697, "c": 7.384}, "sites": [["Rb", "8j", 0.1886, 0.3602, 0], ["Hg", "4a", 0, 0, 0.25], ["Te", "8j", 0.2011, 0.1102, 0]], "relaxed_in": "r²SCAN+rVV10", "starting_structure": "a calculated one, made by putting other elements into a structure from the Materials Project or the Crystallography Open Database and relaxing it with the learned potential PET-OMat"}, "values": {"filled_shells": {"Rb 4p": {"electrons_per_atom": 6.0, "centre_eV": -11.07, "lower_mark_eV": -11.2, "upper_mark_eV": -10.8}, "Hg 5d": {"electrons_per_atom": 10.0, "centre_eV": -6.51, "lower_mark_eV": -6.8, "upper_mark_eV": -6.2}, "Te 5s": {"electrons_per_atom": 1.9, "centre_eV": -10.04, "lower_mark_eV": -10.9, "upper_mark_eV": -7.6}, "Te 5p": {"electrons_per_atom": 5.1, "centre_eV": -1.14, "lower_mark_eV": -3.6, "upper_mark_eV": -0.3}}, "shares_within_0.3_eV_of_the_valence_band_top_percent": {"Te 5p": 93, "Hg 5d": 4, "the rest": 3}, "shares_within_0.3_eV_of_the_conduction_band_bottom_percent": {"Te 5p": 43, "Te 5s": 1, "the rest": 56}, "shares_of_the_highest_filled_state_percent": {"Te 5p": 94, "Hg 5d": 5, "the rest": 2}, "shares_of_the_lowest_empty_state_percent": {"Te 5p": 49, "the rest": 51}}, "ground_state": {"method": "r²SCAN+rVV10", "program": "our DFT code", "energy_above_hull_meV_per_atom": 0, "magnetic_order": "none"}, "notes_on_the_results": {"notes": ["The highest energy at which Rb 4p holds most of the states is −10.96 eV, and the next band begins 0.40 eV above that.", "The rest of the states lies in shells that aren't named, such as most elements' outer s, or in no orbital, as between the atoms. At the conduction-band bottom it is so large that the named shells are a poor description. Most metals' empty p shells aren't projected on, so their neighbours' counts and shares take in part of that weight."]}, "run_times": {"this_property": ["Our DFT code, r²SCAN+rVV10 single point with density of states (10 atoms, 4×4×4 k-mesh, 9×9×9 k-mesh for the density of states): 43 s on 16 vCPUs (Intel Xeon)."]}}